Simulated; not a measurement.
{"formula": "Sc2AgAu", "space_group": "Fm-3m", "property": "relaxed structure and formation energy", "method": {"name": "r²SCAN", "program": "our DFT code", "known_error": "On alloys and other crystals with few anions or none in our tests, it missed measured formation enthalpies by 0.05 eV per atom and volumes by 1.5% on average. Its competing phases and elements may have used any of our builds. Put on one zero, their energies agreed within 0.13 meV per atom in nine of ten, but about one magnetic run in fifty ended in another state."}, "notes": ["A learned potential took the relaxation's first steps, and DFT finished it. No distortion of lower symmetry was looked for, except any that an order of spins or orbitals brings, so the crystal may be unstable against one.", "The values with spin–orbit coupling rest on a further run, with no atom moved. All the others leave it out. In our tests on six compounds, our DFT code and VASP differed by 0.01 eV per atom on average in the coupling's effect on the formation energy.", "The hull is built from a list of measured and predicted phases of these elements, in the same method. Most of those were relaxed by a learned potential and then loosely by DFT, which in a few left the potential's cell as it was.", "In our tests the cohesive energies of 22 transition metals missed by 0.4 eV per atom on average, and a compound carries its elements' errors in proportion.", "The states at the Fermi level are averaged over about 0.1 eV.", "The formation energy is relative to hcp Sc (ferromagnetic in r²SCAN, unlike the real metal; the moments lower that metal by about 40 meV per Sc atom), fcc Ag and fcc Au.", "Our list of phases has no other structure of this formula, so none was compared.", "The relaxed crystal is itself among the listed phases, one from the Materials Project."], "structure": {"cell": {"a": 6.789}, "sites": [["Sc", "8c", 0.25, 0.25, 0.25], ["Ag", "4a", 0, 0, 0], ["Au", "4b", 0.5, 0.5, 0.5]], "relaxed_in": "r²SCAN", "before_relaxation": {"source": "a calculated one from the Open Quantum Materials Database", "space_group": "Fm-3m", "cell": {"a": 6.818}, "sites": [["Sc", "8c", 0.25, 0.25, 0.25], ["Ag", "4a", 0, 0, 0], ["Au", "4b", 0.5, 0.5, 0.5]]}}, "values": {"formation_energy_eV_per_atom": -0.578, "energy_above_hull_meV_per_atom": 14, "cohesive_energy_eV_per_atom": 4.17, "band_gap_eV": 0.0, "states_at_fermi_level_per_eV_per_atom": 0.61, "unenhanced_sommerfeld_coefficient_mJ_per_K2_per_mol_of_atoms": 1.44, "density_g_per_cm3": 8.38, "volume_Å3_per_atom": 19.55, "magnetic_order": "none", "formation_energy_with_spin_orbit_eV_per_atom": -0.602, "band_gap_with_spin_orbit_eV": 0.0, "states_at_fermi_level_with_spin_orbit_per_eV_per_atom": 0.62, "dimensions_of_bonding": 3, "is_polar": false, "nearest_neighbours_Å": {"Sc–Ag": 2.94, "Sc–Au": 2.94}, "neighbours": {"Sc": "4 Ag at 2.94 Å, 4 Au at 2.94 Å and 6 Sc at 3.39 Å", "Ag": "8 Sc at 2.94 Å and 6 Au at 3.39 Å", "Au": "8 Sc at 2.94 Å and 6 Ag at 3.39 Å"}, "lowest_mixture_of_other_formulas": [{"formula": "ScAg2", "space_group": "I4/mmm", "share_of_atoms": 0.375, "formation_energy_eV_per_atom": -0.292, "structure_is_from": "the Materials Project"}, {"formula": "Sc2Au", "space_group": "Pnma", "share_of_atoms": 0.375, "formation_energy_eV_per_atom": -0.715, "structure_is_from": "the Materials Project"}, {"formula": "ScAu", "space_group": "Cmcm", "share_of_atoms": 0.25, "formation_energy_eV_per_atom": -0.86, "structure_is_by_analogy": true}], "energy_above_that_mixture_meV_per_atom": 14}, "notes_on_the_results": {"notes": ["The ScAu in the mixture lies 5 meV per atom below a measured form, which is in space group Pm-3m (COD 1510291).", "No lower state came from starting with parallel or opposed spins."]}, "run_times": {"relaxation_and_ground_state": ["The learned potential PET-MAD, first guess at the structure, which DFT may not use (4 atoms): 13 s on 4 vCPUs (AMD EPYC).", "Our DFT code, r²SCAN single point, 11 runs: from 5 s (4 atoms, 432 k-points, spin-polarised, light settings) to 17 s (8 atoms, 256 k-points, spin-polarised, light settings) on 4 vCPUs (AMD EPYC), summing to 97 s.", "Our DFT code, r²SCAN relaxation, 2 runs (4 atoms): 8 s (8×8×8 k-mesh, 4 steps) and 15 s (14×14×14 k-mesh, 5 steps) on 4 vCPUs (AMD EPYC).", "Our DFT code, r²SCAN single point with band energies (4 atoms, 8×8×8 k-mesh, bands at 108 k-points): 7 s on 4 vCPUs (AMD EPYC).", "Our DFT code, r²SCAN single point with density of states (4 atoms, 12×12×12 k-mesh): 10 s on 4 vCPUs (AMD EPYC).", "Our DFT code, r²SCAN+SOC single point with density of states (4 atoms, 12×12×12 k-mesh): 13 s on 16 vCPUs (AMD EPYC).", "Together these used 13 vCPU-minutes."]}}